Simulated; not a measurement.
{"series": "desorption of a radical, as the crystal changes (reaction: C₂H₅* → C₂H₅(g); face: (001)-β2(2×4); cover of the other sites: none; other atom's group: nothing; at a surface As atom)", "what_changes": "the crystal", "about": "These values are gathered from the members' own records, and the series may have further members that aren't given here. A pair of members is compared in the methods that have both. The methods disagree on it if two put it in opposite orders, each by more than any stated margin, and it's otherwise too close to tell if one is within that margin. Signs are counted likewise. A percentage is null where the mean size is within the margin. Agreement between methods doesn't show that they're right.", "quantities": [{"quantity": "the desorption energy, in eV", "methods_and_checks": ["Plane-wave PAW DFT on slabs in the DFT code, with no zero-point terms. A learned potential proposed the structures, r²SCAN+rVV10 converged them, and any other method is a single point on those. Too few measurements were found to check this sort of step. Against the measured barrier to methyl's desorption from GaAs(001), whose face and coverage needn't be ours, r²SCAN+rVV10 was 0.37 eV too low (19% of its size). On the same structures the error was 0.26 eV (13%) in HSE06-D3(BJ), 0.36 eV (18%) in rev-vdW-DF2, 0.74 eV (38%) in RPBE. RPBE has no dispersion term, so can put a state that dispersion binds, as it does a large adsorbed molecule, far too high. The methods' agreement is therefore also counted without it."], "members": [{"member": "GaAs", "r²SCAN+rVV10": 1.34, "HSE06-D3(BJ)": 1.47, "rev-vdW-DF2": 1.39, "RPBE": 0.91}, {"member": "InAs", "r²SCAN+rVV10": 1.45, "HSE06-D3(BJ)": 1.58, "rev-vdW-DF2": 1.54, "RPBE": 1.08}], "agreement": {"margin": 0.03, "all methods but RPBE": {"on_each_member's_sign": {"agree": 2, "disagree": 0}, "on_each_pair's_order": {"agree": 1, "disagree": 0}}, "all methods": {"on_each_member's_sign": {"agree": 2, "disagree": 0}, "on_each_pair's_order": {"agree": 1, "disagree": 0}}, "HSE06-D3(BJ) against r²SCAN+rVV10": {"on_each_member's_sign": {"agree": 2, "disagree": 0}, "on_each_pair's_order": {"agree": 1, "disagree": 0}, "mean_difference": 0.13, "mean_absolute_difference_as_percent_of_the_mean_size": 9.3, "mean_absolute_difference_in_changes_between_members_as_percent_of_their_mean_size": 0.0}, "rev-vdW-DF2 against r²SCAN+rVV10": {"on_each_member's_sign": {"agree": 2, "disagree": 0}, "on_each_pair's_order": {"agree": 1, "disagree": 0}, "mean_difference": 0.07, "mean_absolute_difference_as_percent_of_the_mean_size": 5.0, "mean_absolute_difference_in_changes_between_members_as_percent_of_their_mean_size": 36.4}, "RPBE against r²SCAN+rVV10": {"on_each_member's_sign": {"agree": 2, "disagree": 0}, "on_each_pair's_order": {"agree": 1, "disagree": 0}, "mean_difference": -0.4, "mean_absolute_difference_as_percent_of_the_mean_size": 28.7, "mean_absolute_difference_in_changes_between_members_as_percent_of_their_mean_size": 54.5}}}]}